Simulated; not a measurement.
{"formula": "WO3", "space_group": "P4/nmm", "property": "phonon spectrum", "method": {"name": "harmonic phonons by finite displacements in r²SCAN", "program": "Our DFT code for the forces and phonopy 4.13 for the interpolation, with our own scripts for the force constants and sums", "known_error": "In our tests of r²SCAN, 11 of 136 crystals with a measured structure had an imaginary mode, and in 7 crystals whose lowest mode was at 20i to 73i cm⁻¹, VASP's lay within 9 cm⁻¹ of it."}, "notes": ["The force constants are from frozen waves at 7 distinct wavevectors, on a superlattice that is at least 13 Å across.", "The LO–TO splitting is from Born charges and ε∞ found by perturbation theory in our DFT code with r²SCAN.", "The optical frequencies at Γ are without the shift of the longitudinal modes.", "The zone's boundary is listed only where a wave doubles the cell.", "The dispersion's lines are in the reciprocal axes of the conventional cell, and run from Γ up to the wave that doubles the primitive cell. A point with * is interpolated, which is least sure for the lowest branches, and can make a real mode imaginary. At ζ = 0 the longitudinal modes have their shift for that direction.", "A negative frequency is an imaginary one.", "The values leave out spin–orbit coupling.", "The remaining notes are on the crystal's structure and ground state.", "A real form can lie above another if it is made at high pressure or temperature. DFT can also misrank two forms, as r²SCAN puts rutile above anatase, and hcp Co above bcc."], "caution": "Some of these results are doubtful; see the notes after them.", "values": {"has_imaginary_modes": true, "most_imaginary_frequency_cm-1": -165, "most_imaginary_at": "Γ", "highest_frequency_cm-1": 1088, "optical_frequencies_at_gamma_cm-1": [-165, -165, -69, 147, 245, 245, 249, 250, 250, 320, 320, 342, 368, 368, 471, 524, 598, 598, 830, 833, 1054], "highest_longitudinal_frequency_at_gamma_cm-1": 1056, "frequencies_at_zone_boundary_cm-1": {"Z": [-141, -141, -73, -33, -33, 91, 91, 163, 230, 244, 285, 285, 334, 334, 353, 421, 421, 468, 495, 579, 579, 884, 1037, 1088], "A": [-67, -67, -33, -33, 180, 180, 255, 255, 307, 307, 309, 309, 344, 344, 382, 382, 427, 427, 527, 527, 842, 842, 1056, 1056], "M": [-62, -62, 89, 89, 201, 201, 241, 241, 285, 285, 306, 306, 320, 320, 346, 346, 419, 419, 554, 554, 828, 828, 1002, 1002], "X": [86, 86, 147, 147, 185, 185, 199, 199, 262, 262, 305, 305, 309, 309, 350, 350, 432, 432, 605, 605, 830, 830, 1012, 1012], "R": [129, 129, 134, 134, 155, 155, 193, 193, 224, 224, 230, 230, 386, 386, 404, 404, 414, 414, 581, 581, 825, 825, 1058, 1058]}, "dispersion_cm-1": {"(ζ, 0, 0)": {"ζ = 0": [-165, -69, 0, 0, 0, 147, 245, 245, 249, 249, 250, 315, 320, 342, 368, 368, 395, 471, 524, 598, 830, 833, 951, 1054], "ζ = 1/8*": [-140, -31, 22, 49, 55, 146, 242, 243, 250, 252, 255, 318, 318, 341, 361, 367, 398, 468, 537, 598, 830, 832, 957, 1051], "ζ = 1/4*": [-33, 43, 88, 96, 97, 147, 232, 236, 249, 259, 269, 315, 326, 334, 344, 365, 407, 458, 566, 601, 830, 831, 972, 1042], "ζ = 3/8*": [65, 101, 129, 135, 137, 170, 215, 222, 252, 265, 286, 310, 322, 322, 338, 359, 419, 445, 593, 605, 829, 831, 992, 1029], "ζ = 1/2": [86, 86, 147, 147, 185, 185, 199, 199, 262, 262, 305, 305, 309, 309, 350, 350, 432, 432, 605, 605, 830, 830, 1012, 1012]}, "(ζ, ζ, 0)": {"ζ = 0": [-165, -69, 0, 0, 0, 147, 245, 245, 249, 249, 250, 315, 320, 342, 368, 368, 395, 471, 524, 598, 830, 833, 951, 1054], "ζ = 1/8*": [-120, 30, 53, 59, 90, 146, 235, 245, 253, 254, 255, 316, 321, 336, 355, 370, 399, 464, 547, 592, 831, 831, 967, 1047], "ζ = 1/4*": [-59, 55, 117, 153, 163, 178, 194, 245, 263, 263, 274, 304, 315, 325, 343, 370, 407, 445, 576, 580, 829, 831, 995, 1025], "ζ = 3/8*": [-57, 70, 99, 106, 196, 224, 231, 236, 256, 276, 296, 311, 312, 331, 331, 359, 415, 427, 561, 572, 828, 829, 1004, 1006], "ζ = 1/2": [-62, -62, 89, 89, 201, 201, 241, 241, 285, 285, 306, 306, 320, 320, 346, 346, 419, 419, 554, 554, 828, 828, 1002, 1002]}, "(0, 0, ζ)": {"ζ = 0": [-165, -165, -69, 0, 0, 0, 147, 245, 245, 249, 250, 250, 320, 320, 368, 368, 394, 471, 524, 598, 598, 833, 1009, 1056], "ζ = 1/8*": [-159, -159, -65, 35, 35, 50, 163, 211, 211, 249, 262, 262, 317, 317, 381, 381, 388, 472, 521, 597, 597, 847, 1020, 1063], "ζ = 1/4*": [-145, -145, -61, 60, 60, 108, 151, 151, 192, 248, 274, 274, 317, 317, 374, 403, 403, 471, 511, 592, 592, 869, 1037, 1077], "ζ = 3/8*": [-139, -139, -68, 57, 57, 94, 94, 149, 218, 245, 282, 282, 327, 327, 359, 417, 417, 469, 500, 584, 584, 881, 1040, 1087], "ζ = 1/2": [-141, -141, -73, -33, -33, 91, 91, 163, 230, 244, 285, 285, 334, 334, 353, 421, 421, 468, 495, 579, 579, 884, 1037, 1088]}}, "density_of_states": {"bin_width_cm-1": 100, "percent_of_modes": [7, 18, 19, 19, 9, 8, 1, 1, 7, 1, 8], "percent_imaginary": 2.9}, "mean_frequency_cm-1": null, "zero_point_energy_meV_per_atom": null, "vibrational_entropy_J_per_K_mol_atoms": null, "isochoric_heat_capacity_J_per_K_mol_atoms": null}, "structure": {"origin_choice": 2, "cell": {"a": 5.3, "c": 3.97}, "sites": [["W", "2c", 0.25, 0.25, 0.0702], ["O", "2c", 0.25, 0.25, 0.5083], ["O", "4d", 0, 0, 0]], "relaxed_in": "r²SCAN", "starting_structure": "a calculated one from the Materials Project"}, "ground_state": {"method": "r²SCAN", "program": "our DFT code", "energy_above_hull_meV_per_atom": 10, "magnetic_order": "none"}, "notes_on_the_results": {"notes": ["There are imaginary modes at 5 of the 7 wavevectors that were calculated. The lowest calculated mode is 165i cm⁻¹ at Γ. It has 81% of its kinetic energy on O and 19% on W, and moves the atoms mostly perpendicular to c. O moves furthest. So the crystal would distort at 0 K, unless zero-point motion prevents it. Heat can make such a structure stable, which harmonic phonons can't show.", "The sums over the modes don't count as values, since they need every mode to be real. With every imaginary mode, which is 2.9% of all, taken as a real one of the same size, the sums over the zone give a mean frequency of 387 cm⁻¹, a zero-point energy of 72.0 meV per atom, and at 298 K an entropy of 20.4 and a heat capacity of 18.5 J/(K·mol of atoms). The lowest gap in the spectrum runs from 472 to 495 cm⁻¹.", "The remaining notes are on the crystal's structure and ground state.", "The crystal lies 10 meV per atom above another structure of this formula, a measured one (COD 2106293) in space group P-1.", "At its size, the gap in r²SCAN is typically 20 to 40% too narrow, by our tests, and can be under half the real one."]}, "run_times": {"this_property": ["Our DFT code, r²SCAN single point (8 atoms, 512 k-points): 10 s on 4 vCPUs (AMD EPYC).", "Our DFT code, r²SCAN single point, 33 runs: from 8 s (8 atoms, 512 k-points) to 47 s (32 atoms, 128 k-points) on 16 vCPUs (AMD EPYC), summing to 11 min.", "Our DFT code, r²SCAN DFPT permittivity and Born charges with their ground state (8 atoms, 200 k-points, 891-point k-mesh for the density and further k-points of its own for the field's response): 76 s on 4 vCPUs (Intel Xeon 6975P-C).", "phonopy, phonon spectrum and thermal properties from given force constants (8 atoms): 2 s on 4 vCPUs (AMD EPYC).", "phonopy, phonon density of states from given force constants (8 atoms): 1 s on 4 vCPUs (AMD EPYC).", "phonopy, phonon dispersion from given force constants (8 atoms): 2 s on 4 vCPUs (AMD EPYC).", "Together these used 3.0 vCPU-hours."]}}